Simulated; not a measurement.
{"material": "A monolayer of NbOI₂, of NbOI₂'s type, at −2% biaxial strain", "series": ["A monolayer of NbOI₂: the biaxial strain changes"], "method": "Plane-wave PAW DFT in VASP, with static nuclei and a dipole correction, for a free-standing layer. It's relaxed in r²SCAN+rVV10 at 700 eV and 8×4 k-points, and everything is relaxed again in each of r²SCAN, PBEsol and LDA. The strain is from each method's own relaxed lattice (positive is tensile), and is held. No larger cell was tried, so an antipolar or other form could lie lower. HSE06 gives single points on the r²SCAN+rVV10 structures, at 450 eV and 6×4 k-points. Levels are generalised Kohn–Sham ones, on the mesh and the lines of symmetry, or for HSE06 on its mesh and at the main method's edges and valleys. Spin–orbit coupling is left out unless it's named, and starts with spin were tried in r²SCAN+rVV10. The layer's type of structure is assumed, and it may never have been made in that form. The polar form is tested by shaking it and relaxing it again without symmetry, in one cell. A reversal is the same in every cell, on the polar form's lattice. Its path is a climbing-image elastic band without symmetry, by way of the lowest of several forms that lie midway between the polarities. Any other of those that lies under that band's top gets a band too, and the lowest top, to within 1%, is the barrier. It's tested for a lower way beside it, by its curvatures or, if it's a midway form, by a shake. HSE06's barrier is only the highest of its energies at the summits and wells of r²SCAN+rVV10's path, and not its own saddle's. Real layers switch by nuclei and moving walls, so the barrier gives no coercive field or Curie temperature. The FFT grids are set by hand, so that compared runs share them, and VASP warns wherever one is under its accurate size.", "definitions": "The layer has metal–oxygen chains along x, which halogens bridge along y, in a rectangular cell of 8 atoms. Its polar shift is the metals' along x, from midway between their oxygens. The pairing is the difference between the long and short metal–metal distances along y. The polarisation is the dipole per area, from Berry phases on the straight way from no shift, and the effective charge is a metal's share of that dipole over the shift.", "known_errors": ["Against measurements, r²SCAN+rVV10's mean absolute error, as a share of their mean, is 0.4% for lattice constants (16 values; 8% in changes between like cases, with 15 of 16 the right way; mark met); 21% for polar displacements in the types of NbOI₂ and CuInP₂S₆ (8 values, mostly too low; 33% in changes between like cases, with 5 of 5 the right way; mark missed); 5% for the metals' pairing in NbOI₂'s type (3 values, mostly too high; 16% in changes between like cases, with 3 of 3 the right way; mark met); and it's right on whether one cell is polar, antipolar or centred for 17 of 17 compounds (mark met). The marks are our own, and were set beforehand. Nearly all those measurements are of bulk crystals, and some at room temperature. They don't include the lattices of SnS, SnSe, GeS or GeSe, on which the methods differ far more.", "Polarisations and barriers weren't checked against measurements. In an early sample of these monolayers, r²SCAN+rVV10's barriers differ from the RPA's by 4.6% (4 cases, mostly above, and 8% at worst). A barrier depends steeply on the lattice. Repeats with other shakes and four times the search found no lower form, and moved the relaxed barriers by up to 0.2 meV a cell in SnS, GeSe and In₂Se₃, and 2.5 meV (0.9%) in CuInP₂S₆.", "In an early sample, Quantum ESPRESSO differs from VASP by 0.1% (2 cases, mostly below, and 0.8% at worst) in the polarisation, and 3.0% (2 cases, and 47% at worst) in the barrier. Each such percentage is the sum of the differences' sizes over the sum of the values'. A later case can differ by more than the sample's worst.", "Band edges and gaps weren't checked against measurements. These methods' gaps, HSE06's included, are usually under a free layer's quasiparticle gap."], "verdict": {"r²SCAN+rVV10": "It has no polar well of 0.1 meV a cell or more.", "r²SCAN": "It has no polar well of 0.1 meV a cell or more.", "PBEsol": "It has no polar well of 0.1 meV a cell or more.", "LDA": "It has no polar well along x. When shaken it falls by 0.6 meV a cell, to a form whose shift is 0.00 Å in size. So no barrier is given.", "methods_agree_on_whether_it_has_a_stable_polar_form": "yes"}, "form_relaxed_from_a_polar_start": {"r²SCAN+rVV10": {"lattice_A": [3.816, 7.361], "thickness_A": 4.64, "polar_shift_A": 0.0, "pairing_A": 1.238}, "r²SCAN": {"lattice_A": [3.837, 7.399], "thickness_A": 4.63, "polar_shift_A": 0.001, "pairing_A": 1.247}, "PBEsol": {"lattice_A": [3.783, 7.317], "thickness_A": 4.59, "polar_shift_A": 0.0, "pairing_A": 1.209}, "LDA": {"lattice_A": [3.757, 7.254], "thickness_A": 4.57, "polar_shift_A": 0.0, "pairing_A": 1.192}, "r²SCAN+rVV10_bonds_A": ["Nb: 2 O at 1.91, 2 I at 2.78, 2 I at 2.88"], "tension_along_x_and_y_N_per_m": {"r²SCAN+rVV10": [-3.54, -1.65], "r²SCAN": [-2.44, -1.63], "PBEsol": [-5.13, -1.49], "LDA": [-5.57, -1.54]}, "gap_eV": {"r²SCAN+rVV10": 0.961, "r²SCAN": 0.994, "PBEsol": 0.626, "PBEsol with spin–orbit coupling": 0.557, "LDA": 0.541, "HSE06": 1.515}, "valence_and_conduction_edges_against_the_vacuum_above_eV": {"r²SCAN+rVV10": [-5.446, -4.485], "r²SCAN": [-5.486, -4.492], "PBEsol": [-5.147, -4.521], "PBEsol with spin–orbit coupling": [-5.059, -4.501], "LDA": [-5.266, -4.725], "HSE06": [-5.736, -4.221]}, "their_places": {"r²SCAN+rVV10": ["Γ", "Γ"], "PBEsol with spin–orbit coupling": ["Γ", "Γ"], "HSE06": ["Γ", "Y"]}}, "other_forms'_energies_on_that_lattice_meV_per_cell": {"with no polar shift": {"r²SCAN+rVV10": 0.0, "r²SCAN": 0.0, "PBEsol": 0.0, "LDA": 0.0}, "with the cell's two metals shifted opposite ways": {"r²SCAN+rVV10": "relaxes to no shift", "r²SCAN": "relaxes to no shift", "PBEsol": "relaxes to no shift", "LDA": "relaxes to no shift"}}, "r²SCAN+rVV10_structure_relaxed_from_a_polar_start": {"cell_A": [[3.8159, 0.0, 0.0], [0.0, 7.361, 0.0], [0.0, 0.0, 19.0]], "fractional_positions": {"Nb": "0.0127 0.7920 0.5000; 0.0127 0.2080 0.5000", "O": "0.5127 0.7847 0.5000; 0.5127 0.2153 0.5000", "I": "0.0127 0.0000 0.6220; 0.0127 0.0000 0.3780; 0.0127 0.5000 0.6010; 0.0127 0.5000 0.3990"}}, "run_times": ["r²SCAN+rVV10 relaxation in VASP, 3 runs (8 atoms): 1,072 to 1,819 s each on 32 vCPUs (AMD EPYC, Intel Xeon).", "r²SCAN+rVV10 relaxation in VASP, 5 runs (8 atoms): 273 to 1,977 s each on 16 vCPUs (AMD EPYC, Intel Xeon).", "r²SCAN+rVV10 single point and bands in VASP (8 atoms): 575 s on 32 vCPUs (AMD EPYC).", "r²SCAN relaxation in VASP, 4 runs (8 atoms): 258 to 1,902 s each on 16 vCPUs (AMD EPYC, Intel Xeon).", "r²SCAN single point and bands in VASP (8 atoms): 518 s on 32 vCPUs (AMD EPYC).", "r²SCAN relaxation in VASP, 2 runs (8 atoms): 1,269 to 1,679 s each on 32 vCPUs (AMD EPYC).", "PBEsol relaxation in VASP, 4 runs (8 atoms): 199 to 1,890 s each on 8 vCPUs (AMD EPYC, Intel Xeon).", "PBEsol single point and bands in VASP (8 atoms): 465 s on 16 vCPUs (AMD EPYC).", "PBEsol single point and bands with spin–orbit coupling in VASP (8 atoms): 1,416 s on 32 vCPUs (AMD EPYC).", "PBEsol relaxation in VASP, 2 runs (8 atoms): 879 to 1,080 s each on 16 vCPUs (AMD EPYC).", "LDA relaxation in VASP, 4 runs (8 atoms): 225 to 2,030 s each on 8 vCPUs (AMD EPYC).", "LDA single point and bands in VASP (8 atoms): 340 s on 16 vCPUs (AMD EPYC).", "LDA relaxation in VASP, 2 runs (8 atoms): 734 to 1,649 s each on 16 vCPUs (AMD EPYC, Intel Xeon).", "HSE06 single point in VASP (8 atoms): 1,212 s on 32 vCPUs (AMD EPYC).", "r²SCAN+rVV10 single points with spin in VASP (8 atoms): 1,543 s on 16 vCPUs (AMD EPYC)."]}